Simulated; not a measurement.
{"formula": "Cu2TeS3", "space_group": "Cc", "property": "elastic stiffness", "method": {"name": "r²SCAN, from the stresses under strains of about 1% with the atoms relaxed, at 0 K", "program": "dft", "known_error": "In our tests of r²SCAN on semiconductors and insulators without moments, the bulk modulus was typically 6% from the measured one (167 crystals), and the shear modulus 4%, mostly too high (57)."}, "notes": ["The constants are the independent ones, in Voigt's notation, with x along a and y in the plane of a and b.", "The first three moduli are a polycrystal's, as Hill's means of Reuss's and Voigt's bounds, and they give the sound speeds and the Debye temperature. The hydrostatic bulk modulus is a single crystal's, in the limit of zero pressure. The minimum conductivity is Cahill's estimate of what vibrations alone would carry in the same solid fully disordered, at high temperature, and isn't the crystal's.", "An elastically stable crystal can still have unstable vibrations.", "The values leave out spin–orbit coupling.", "The remaining notes are on the crystal's structure and ground state.", "r²SCAN puts Cu's and Ag's filled d levels too high, so such a compound's gap is typically 0.6 to 1.1 eV too narrow, and can close."], "caution": "Some of these results are doubtful; see the notes after them.", "values": {"bulk_modulus_GPa": 54.8, "shear_modulus_GPa": 22.4, "young_modulus_GPa": 59.1, "poisson_ratio": 0.32, "elastically_stable": true, "elastic_constants_GPa": {"C11": 103, "C12": 42.0, "C13": 26.7, "C22": 103, "C23": 32.9, "C33": 90.7, "C44": 23.5, "C55": 9.4, "C66": 33.4, "C15": 4.6, "C25": -4.1, "C35": -7.0, "C46": -9.3}, "density_g_per_cm3": 4.82, "hydrostatic_bulk_modulus_GPa": 54.1, "bulk_modulus_bounds_GPa": [54.1, 55.6], "shear_modulus_bounds_GPa": [18.5, 26.3], "universal_anisotropy_index": 2.1, "bulk_over_shear_modulus": 2.45, "young_moduli_along_x_y_z_GPa": [78.1, 78.2, 73.1], "linear_compressibilities_along_x_y_z_per_TPa": [5.21, 5.26, 8.02], "longitudinal_sound_speed_km_per_s": 4.19, "transverse_sound_speed_km_per_s": 2.16, "mean_sound_speed_km_per_s": 2.41, "debye_temperature_K": 264, "minimum_lattice_thermal_conductivity_W_per_m_K": 0.64}, "structure": {"cell": {"a": 6.412, "b": 10.98, "c": 7.232, "beta": 108.11}, "sites": [["Cu", "4a", 0, 0.0588, 0], ["Cu", "4a", 0.0409, 0.2603, 0.5118], ["Te", "4a", 0.0145, 0.3691, 0.975], ["S", "4a", 0.3651, 0.058, 0.04], ["S", "4a", 0.4012, 0.3977, 0.1589], ["S", "4a", 0.4087, 0.281, 0.6783]], "relaxed_in": "r²SCAN", "starting_structure": "a calculated one from the Alexandria database"}, "ground_state": {"method": "r²SCAN", "program": "dft", "energy_above_hull_meV_per_atom": 57, "magnetic_order": "none"}, "notes_on_the_results": {"notes": ["The crystal is so anisotropic that its polycrystal's shear modulus, and what follows from that, is only a rough guide."]}, "run_times": {"this_property": ["r²SCAN relaxation in a fixed cell for the elastic constants, 9 runs (12 atoms, 245 k-points): from 28 s (4 steps) to 66 s (6 steps) on 16 vCPUs (AMD EPYC), summing to 7.2 min."]}}